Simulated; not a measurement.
{"material": "amorphous Al₅₄Hf₂₆Si₁₂La₈ oxide", "nominal_atomic_percent": {"Al": 20.07, "Hf": 9.67, "La": 2.97, "O": 62.83, "Si": 4.46}, "how_its_cells_were_made": "The learned potential PET-MAD-S 1.6 cooled 6 melts of about 100 atoms (starting temperature 3800 to 4500 K) at 85 to 98 K/ps, with its pressure corrected to DFT's, to 45% of their starting temperature, and then to 300 K in a few ps. VASP, in r²SCAN+rVV10 without spin, then relaxed each glass's atoms and volume at 0 K. Springs kept the hot anions from pairing. So fast a quench leaves more disorder than a real glass has, and the composition may really crystallise or unmix.", "cell": "Number 5 of 6. One cell's values scatter about the glass's.", "atoms_in_the_cell": {"Al": 21, "Hf": 10, "La": 3, "O": 64, "Si": 4}, "structure": {"method": "A learned potential's quench, last relaxed in r²SCAN+rVV10 by our DFT code.", "cubic_cell_side_angstrom": 10.66, "positions_angstrom": {"Al": [[3.85, 7.66, 8.82], [2.6, 7.74, 6.56], [7.08, 6.62, 3.24], [6.57, 6.91, 8.88], [8.24, 3.81, 2.3], [3.13, 1.21, 1.13], [3.48, 4.38, 6.48], [1.12, 5.71, 8.15], [8.09, 6.16, 0.66], [4.89, 3.33, 1.75], [8.61, 3.18, 5.85], [5.35, 7.94, 0.72], [3.68, 1.74, 8.44], [10.61, 1.98, 4.44], [2.47, 9.39, 4.27], [2.98, 1.62, 5.29], [2.61, 3.81, 3.19], [4.23, 4.61, 9.54], [6.97, 1.93, 3.56], [7.0, 3.68, 10.02], [1.3, 0.76, 9.71]], "Hf": [[4.97, 10.51, 3.08], [5.72, 7.92, 5.65], [10.51, 7.54, 2.62], [0.82, 5.37, 5.21], [3.58, 6.6, 3.33], [9.3, 10.48, 2.04], [2.23, 8.73, 0.89], [8.78, 6.8, 6.27], [5.98, 0.91, 6.67], [0.41, 2.46, 7.21]], "La": [[9.77, 8.5, 9.7], [6.32, 0.07, 10.44], [8.94, 9.95, 5.38]], "O": [[4.17, 8.68, 4.26], [9.42, 2.45, 1.74], [5.15, 4.94, 6.3], [2.65, 4.97, 10.16], [1.86, 1.71, 8.27], [3.1, 10.25, 1.84], [2.24, 7.08, 8.19], [8.36, 2.9, 4.06], [10.6, 6.14, 6.94], [5.72, 9.36, 1.68], [7.73, 2.1, 9.8], [0.23, 5.65, 9.6], [4.87, 6.24, 9.19], [7.45, 0.39, 2.88], [1.36, 6.79, 0.99], [3.11, 2.81, 1.83], [1.66, 4.31, 7.13], [3.74, 8.63, 10.21], [9.49, 7.09, 1.01], [9.09, 8.84, 3.17], [5.36, 1.08, 8.57], [3.2, 1.08, 10.07], [10.34, 0.47, 3.63], [5.63, 1.32, 4.51], [1.28, 1.59, 5.64], [0.62, 4.2, 1.05], [3.13, 0.37, 4.12], [7.83, 0.56, 7.7], [3.91, 7.35, 1.59], [6.54, 3.2, 2.41], [7.91, 4.88, 6.16], [3.08, 3.4, 4.95], [7.62, 7.56, 4.75], [10.39, 3.7, 5.4], [8.09, 6.59, 9.6], [4.16, 4.72, 2.74], [1.04, 1.49, 0.75], [5.5, 6.58, 4.06], [1.76, 5.38, 3.41], [8.58, 10.15, 0.15], [9.22, 8.49, 7.16], [6.8, 2.78, 6.42], [6.41, 9.78, 5.79], [6.17, 8.39, 9.79], [1.87, 8.13, 3.15], [1.72, 8.96, 5.77], [6.64, 4.49, 8.5], [2.79, 6.16, 5.69], [10.22, 1.14, 8.86], [0.24, 9.23, 1.47], [8.35, 5.48, 2.86], [8.0, 4.41, 0.56], [6.64, 6.86, 1.48], [4.24, 8.16, 7.13], [10.2, 6.73, 4.57], [5.29, 3.74, 0.02], [1.26, 9.66, 9.87], [6.82, 7.07, 7.16], [3.92, 3.56, 8.14], [4.97, 1.32, 1.64], [3.94, 1.28, 6.67], [9.12, 3.05, 7.74], [0.95, 2.8, 3.15], [9.5, 1.53, 5.88]], "Si": [[0.35, 2.7, 1.6], [6.51, 4.35, 6.9], [8.68, 1.65, 8.56], [1.24, 5.4, 0.17]]}}, "density": {"method": "The volume that VASP's r²SCAN+rVV10 gave after the learned potential's quench.", "known_error": "It was 4% from the measured density (root mean square) in 45 oxide glasses and dense films.", "g_per_cm3": 5.35}, "thermal_conductivity": {"method": "Calculated by the harmonic theory of Allen and Feldman, in r²SCAN+rVV10 without spin, by our plane-wave PAW DFT code. That relaxed the cell's atoms again at its volume, to 0.003 eV/Å, and found its force constants by perturbation theory, at 500 eV and Γ. They were interpolated to 4×4×4 wavevectors, with the long-ranged forces of the Born charges. A mode's diffusivity sums its couplings to the others by the heat flux, and we gave that sum's delta function a Gaussian's standard deviation of 1.3 meV, which is four spacings of the lower half of the modes. The modes have Bose–Einstein statistics, and the structure is frozen at every temperature. Anharmonicity, the long free paths of sound waves, any electrons' heat and a film's interfaces are left out.", "known_error": "It usually reads low, and it failed its check on films. For about 55 bulk oxide glasses at room temperature, it gave a median 0.8 of the measured value, and 0.65 to 1.1 for eight in ten. About a quarter of those were measured as diffusivities, which we multiplied by our own heat capacities. For 19 oxide and nitride films the median was 0.8 too, but that range was 0.5 to 1.6, and it predicted the changes between one laboratory's films no better than assuming none. In–Zn and In–Ga–Zn oxides read 0.45 to 0.75, and no oxide of Hf or Zr could be checked. Other temperatures are nearly unchecked, and the cold values can be much lower still, as Si₃N₄'s was at 100 K.", "at_300_k_w_per_m_k": 0.935, "along_x_y_and_z_at_300_k_w_per_m_k": [1.01, 0.817, 0.981], "by_temperature_w_per_m_k": {"100 K": 0.397, "150 K": 0.59, "200 K": 0.74, "250 K": 0.852, "300 K": 0.935, "400 K": 1.04, "500 K": 1.1, "600 K": 1.14}}, "dielectric_response": {"method": "Perturbation theory in r²SCAN+rVV10 by our DFT code, on a shifted 2×2×2 mesh, with the ions' part from the harmonic modes at Γ. One soft mode can dominate that part in a cell.", "known_error": "These weren't themselves checked against measurements. In 356 oxide cells both constants were a median 2% above those of a method in VASP, whose static constant erred by about 25% against measured oxides. That one was 1.6 to 1.8 times too high for five of nine films with much La or Zr, and only 0.4 to 0.6 of the four highest measured constants, those of Nb₂O₅, SrTa₂O₆, LaLuO₃ and a bismuth borate.", "electronic_dielectric_constant": 3.32, "static_dielectric_constant": 13.1, "mean_born_charges_e": {"Al": 2.86, "Hf": 4.56, "La": 4.08, "O": -2.06, "Si": 3.39}}, "run_times": ["r²SCAN+rVV10 relaxation, perturbation theory with a field and Allen–Feldman sums in our DFT code (102 atoms): 577 s on 16 vCPUs (AMD EPYC)."]}